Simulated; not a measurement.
{"formula": "Mn4ZnC2As", "space_group": "P-6m2", "property": "electric field gradients and quadrupole couplings", "method": {"name": "r²SCAN", "program": "dft", "known_error": "In our tests on 74 crystals, none a known magnet or with a U, 83 quadrupole couplings lay typically 10% from the measured ones, but small ones can be far off, and in four salts with nearly degenerate d orbitals Fe's Mössbauer splittings were mostly 1.6 to 3 times too large."}, "notes": ["The gradients are for atoms at rest. Vzz is the tensor's principal value of largest size. A coupling is the size of eQVzz/h, for the isotope's tabulated quadrupole moment Q (Stone, IAEA, INDC(NDS)-0833, 2021). A site's number counts its element's sites in the structure's order.", "The gradients are those of the magnetic state, whose order, uneven filling of the orbitals or slight distortion can give a site a gradient or an asymmetry that the structure's symmetry forbids. Where it makes a site's atoms differ, the largest is given. An NQR line leaves out the hyperfine field of that order, which would split it.", "The remaining notes are on the crystal's structure and ground state.", "r²SCAN can give a metal moments that are too large, or that the real one lacks, and can choose the wrong order."], "caution": "Some of these results are doubtful; see the notes after them.", "structure": {"cell": {"a": 2.986, "c": 11.757}, "sites": [["Mn", "2g", 0, 0, 0.348], ["Mn", "2h", "1/3", "2/3", 0.1749], ["Zn", "1a", 0, 0, 0], ["C", "2i", "2/3", "1/3", 0.2524], ["As", "1d", "1/3", "2/3", 0.5]], "relaxed_in": "r²SCAN", "starting_structure": "a calculated one from the Open Quantum Materials Database"}, "values": {"sites": {"Mn1": {"Vzz_1e21_V_per_m2": -0.4, "asymmetry": 0.0, "isotope": "55Mn", "quadrupole_coupling_size_MHz": 3.23, "highest_NQR_line_MHz": 0.968}, "Mn2": {"Vzz_1e21_V_per_m2": 0.96, "asymmetry": 0.0, "isotope": "55Mn", "quadrupole_coupling_size_MHz": 7.66, "highest_NQR_line_MHz": 2.3}, "Zn": {"Vzz_1e21_V_per_m2": -6.83, "asymmetry": 0.0, "isotope": "67Zn", "quadrupole_coupling_size_MHz": 20.2, "highest_NQR_line_MHz": 6.05}, "C": {"Vzz_1e21_V_per_m2": 0.53, "asymmetry": 0.0}, "As": {"Vzz_1e21_V_per_m2": -10.4, "asymmetry": 0.0, "Vzz_axis": "along c", "isotope": "75As", "quadrupole_coupling_size_MHz": 77.9, "highest_NQR_line_MHz": 38.9}}}, "ground_state": {"method": "r²SCAN", "program": "dft", "energy_above_hull_meV_per_atom": 148, "magnetic_order": "antiferromagnetic", "kind_of_order_is_decided_in_this_method": false}, "notes_on_the_results": {"notes": ["By Löwdin's projections, As's p orbital along the axis of Vzz holds 1.37 electrons, and the two across it 1.18 each on average. These counts move charge from anions to cations, so they compare only between sites with like neighbours, and to about 0.03 electron. In our tests an imbalance of under 0.2 electron followed the gradient poorly.", "At Mn1, Mn2, Zn and C, a coarser mesh of k-points may change the gradient by up to a quarter, or by 0.04 × 10²¹ V/m² where it is small.", "The remaining notes are on the crystal's structure and ground state.", "The magnetic order is undecided, since the lowest states are too close to rank with confidence.", "Against the structure on which the magnetic orders were first compared, the lowest one's relaxation strains the crystal by up to 2.0% and shifts atoms by up to 0.04 Å."]}, "run_times": {"this_property": ["r²SCAN single point with electric field gradients, 2 runs (16 atoms, spin-polarised): 29 s (867 k-points) and 47 s (1,323 k-points) on 16 vCPUs (AMD EPYC).", "r²SCAN single point (16 atoms, 867 k-points, spin-polarised): 33 s on 16 vCPUs (AMD EPYC).", "Together these used 29 vCPU-minutes."]}}